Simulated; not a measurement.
{"formula": "Fe4Ni5", "space_group": "Immm", "property": "Bader charges", "method": {"name": "r²SCAN, with Bader's analysis of the density", "program": "our DFT code", "known_error": "In our tests on over 100 crystals, our DFT code's and VASP's mean charges of an element differed by 0.01 e in the median, and by about 0.3 e at most, in perchlorates, where our DFT code's match a calculation with all the electrons."}, "notes": ["Sites are numbered by element in the order of the structure's list, and are given only where an element's atoms differ by 0.05 e or more.", "A Bader charge is not an oxidation state: in a salt it's usually smaller, and in an alloy it also counts how the atoms share the space.", "Our own script averages the atoms' charges, and gives any maximum of the density on a bond between two like atoms of a non-metal or metalloid to those atoms.", "Electrons between the atoms, as in an electride, count as an atom's unless the density has a maximum there.", "The remaining notes are on the crystal's structure and ground state.", "r²SCAN puts the magnetic metals Cr, Fe and Co too low in energy beside many of their compounds, so one that has been made can seem unstable, most of all where that element is among its competing phases.", "r²SCAN can give a metal moments that are too large, or that the real one lacks, and can choose the wrong order."], "caution": "The crystal's structure or ground state is in some doubt; see the notes after the results.", "structure": {"cell": {"a": 2.599, "b": 8.678, "c": 8.961}, "sites": [["Fe", "8l", 0, 0.3461, 0.318], ["Ni", "2a", 0, 0, 0], ["Ni", "4g", 0, 0.3004, 0], ["Ni", "4i", 0, 0, 0.3625]], "relaxed_in": "r²SCAN", "starting_structure": "a calculated one from the Alexandria database"}, "values": {"mean_charges_e": {"Fe": 0.3, "Ni": -0.24}, "charges_of_unlike_sites_e": {"Ni1": -0.33, "Ni2": -0.22, "Ni3": -0.22}, "mean_basin_volumes_Å3": {"Fe": 10.8, "Ni": 11.6}}, "ground_state": {"method": "r²SCAN", "program": "our DFT code", "energy_above_hull_meV_per_atom": 88, "magnetic_order": "ferromagnetic"}, "notes_on_the_results": {"notes": ["The remaining notes are on the crystal's structure and ground state.", "Another structure of this formula, one from Alexandria in space group I4/mmm, lies 58 meV per atom below the crystal."]}, "run_times": {"this_property": ["Our DFT code, r²SCAN single point with Bader charges (9 atoms, 1,029 k-points, spin-polarised): 49 s on 16 vCPUs (AMD EPYC)."]}}